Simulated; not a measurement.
{"formula": "SrScF5", "space_group": "Immm", "property": "elastic stiffness", "method": {"name": "r²SCAN, from the stresses under strains of about 1% with the atoms relaxed, at 0 K", "program": "dft", "known_error": "In our tests of r²SCAN on semiconductors and insulators without moments, the bulk modulus was typically 6% from the measured one (167 crystals), and the shear modulus 4%, mostly too high (57)."}, "notes": ["The constants are the independent ones, in Voigt's notation, with x along a and y in the plane of a and b.", "The first three moduli are a polycrystal's, as Hill's means of Reuss's and Voigt's bounds, and they give the sound speeds and the Debye temperature. The hydrostatic bulk modulus is a single crystal's, in the limit of zero pressure. The minimum conductivity is Cahill's estimate of what vibrations alone would carry in the same solid fully disordered, at high temperature, and isn't the crystal's.", "An elastically stable crystal can still have unstable vibrations.", "The remaining notes are on the crystal's structure and ground state.", "The gap of a halide in r²SCAN is typically 25 to 35% too narrow, by our tests."], "caution": "Some of these results are doubtful; see the notes after them.", "structure": {"cell": {"a": 4.074, "b": 6.912, "c": 8.677}, "sites": [["Sr", "2a", 0, 0, 0], ["Sc", "2c", 0.5, 0.5, 0], ["F", "2d", 0.5, 0, 0.5], ["F", "4h", 0, 0.294, 0.5], ["F", "4i", 0, 0, 0.2721]], "relaxed_in": "r²SCAN", "starting_structure": "a calculated one from the Alexandria database"}, "values": {"bulk_modulus_GPa": 67.8, "shear_modulus_GPa": 26.2, "young_modulus_GPa": 69.6, "poisson_ratio": 0.33, "elastically_stable": true, "elastic_constants_GPa": {"C11": 176, "C12": 53.4, "C13": 10.9, "C22": 95.7, "C23": 8.9, "C33": 219, "C44": 7.1, "C55": 7.2, "C66": 36.5}, "density_g_per_cm3": 3.09, "hydrostatic_bulk_modulus_GPa": 64.9, "bulk_modulus_bounds_GPa": [64.9, 70.8], "shear_modulus_bounds_GPa": [14.4, 38.0], "universal_anisotropy_index": 8.3, "bulk_over_shear_modulus": 2.59, "young_moduli_along_x_y_z_GPa": [146, 79.4, 218], "linear_compressibilities_along_x_y_z_per_TPa": [2.86, 8.47, 4.09], "longitudinal_sound_speed_km_per_s": 5.76, "transverse_sound_speed_km_per_s": 2.91, "mean_sound_speed_km_per_s": 3.26, "debye_temperature_K": 374, "minimum_lattice_thermal_conductivity_W_per_m_K": 0.96}, "ground_state": {"method": "r²SCAN", "program": "dft", "energy_above_hull_meV_per_atom": 61, "magnetic_order": "none"}, "notes_on_the_results": {"notes": ["The crystal is so anisotropic that its polycrystal's shear modulus, and what follows from that, is only a rough guide."]}, "run_times": {"this_property": ["r²SCAN relaxation in a fixed cell for the elastic constants, 6 runs (7 atoms, 192 k-points, 3 steps): 7 to 15 s each on 16 vCPUs (AMD EPYC), summing to 60 s.", "r²SCAN relaxation in a fixed cell for the elastic constants (7 atoms, 192 k-points, 2 steps): 13 s on 4 vCPUs (AMD EPYC).", "Together these used 17 vCPU-minutes."]}}